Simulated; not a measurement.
{"formula": "Ra2LaAg5S6", "space_group": "C2/m", "property": "relaxed structure and formation energy", "method": {"name": "r²SCAN+rVV10", "program": "dft", "known_error": "On compounds with a large volume per atom in our tests, it missed measured formation enthalpies by 0.06 eV per atom and volumes by 1.7% on average."}, "notes": ["A learned potential took the relaxation's first steps, and DFT finished it. No distortion of lower symmetry was looked for, except any that an order of spins or orbitals brings, so the crystal may be unstable against one.", "The values with spin–orbit coupling rest on a further run, with no atom moved. All the others leave it out.", "The hull is built from a list of measured and predicted phases of these elements, in the same method. Most of those were relaxed by a learned potential and then loosely by DFT, which in a few left the potential's cell as it was.", "In our tests the cohesive energies of 22 transition metals missed by 0.4 eV per atom on average, and a compound carries its elements' errors in proportion.", "A label such as Ag1 counts that element's sites, in the structure's order.", "Our list of phases has no other structure of this formula, so none was compared.", "Nearly all the compounds of Ra from which the hull is built are copies of like elements' compounds, so a missing competing phase is likelier than usual.", "Radium has no stable isotope, so this crystal is radioactive.", "r²SCAN+rVV10 puts Cu's and Ag's filled d levels too high, so such a compound's gap is typically 0.6 to 1.1 eV too narrow, and can close."], "values": {"formation_energy_eV_per_atom": -1.232, "energy_above_hull_meV_per_atom": 0, "cohesive_energy_eV_per_atom": 4.22, "band_gap_eV": 1.74, "gap_is_direct": false, "least_direct_gap_eV": 1.8, "density_g_per_cm3": 6.5, "volume_Å3_per_atom": 24.14, "magnetic_order": "none", "formation_energy_with_spin_orbit_eV_per_atom": -1.231, "band_gap_with_spin_orbit_eV": 1.74, "least_direct_gap_with_spin_orbit_eV": 1.79, "dimensions_of_bonding": 3, "is_polar": false, "nearest_neighbours_Å": {"Ag–S": 2.41, "La–S": 2.88, "Ra–S": 3.26}, "neighbours": {"Ag1": "2 S at 2.41 Å (180° apart) and 6 Ag (2 at 2.83 and 4 at 2.93 Å)", "Ag2": "4 S (1 at 2.58, 2 at 2.59 and 1 at 2.70 Å), 1 Ag at 2.83 Å and 2 La at 3.53 Å [AgS₄ tetrahedron, angles 100 to 114°]", "Ag3": "4 S (1 at 2.54, 2 at 2.59 and 1 at 2.96 Å) and 2 Ag at 2.93 Å [AgS₄, with angles of 91, 94, 113 and 123°]", "Ra": "7 S at 3.26 to 3.35 Å", "La": "6 S (2 at 2.88 and 4 at 2.92 Å) and 4 Ag at 3.53 Å [LaS₆ octahedron, angles 85 to 95°]", "S1": "1 Ag at 2.58 Å, 2 La at 2.92 Å and 3 Ra (1 at 3.31 and 2 at 3.35 Å)", "S2": "5 Ag at 2.41 to 2.96 Å and 2 Ra at 3.28 Å", "S3": "3 Ag (1 at 2.54 and 2 at 2.59 Å), 1 La at 2.88 Å and 2 Ra at 3.26 Å"}, "shortest_distances_of_other_pairs_Å": {"Ag–Ra": 3.85}, "lowest_mixture_of_other_formulas": [{"formula": "RaLaAgS3", "space_group": "Pnma", "share_of_atoms": 0.429, "formation_energy_eV_per_atom": -1.923, "structure_is_by_analogy": true}, {"formula": "RaAg8S5", "space_group": "P2_1/m", "share_of_atoms": 0.333, "formation_energy_eV_per_atom": -0.456, "structure_is_by_analogy": true}, {"formula": "RaAg2S2", "space_group": "Pnma", "share_of_atoms": 0.238, "formation_energy_eV_per_atom": -1.022, "structure_is_by_analogy": true}], "energy_above_that_mixture_meV_per_atom": -13}, "structure": {"cell": {"a": 14.051, "b": 4.318, "c": 11.159, "beta": 93.17}, "sites": [["Ag", "2a", 0, 0, 0], ["Ag", "4i", 0.0252, 0, 0.2537], ["Ag", "4i", 0.3633, 0, 0.0358], ["Ra", "4i", 0.2477, 0, 0.7152], ["La", "2d", 0, 0.5, 0.5], ["S", "4i", 0.1318, 0, 0.4492], ["S", "4i", 0.1598, 0, 0.0907], ["S", "4i", 0.4231, 0, 0.2551]], "relaxed_in": "r²SCAN+rVV10", "before_relaxation": {"source": "a guess, made by putting other elements into another crystal's structure, with its cell estimated from like compounds, by learned potentials and a fit to DFT's volumes", "space_group": "C2/m", "cell": {"a": 14.211, "b": 4.353, "c": 11.354, "beta": 94.45}, "sites": [["Ag", "2a", 0, 0, 0], ["Ag", "4i", 0.0213, 0, 0.2499], ["Ag", "4i", 0.3563, 0, 0.0348], ["Ra", "4i", 0.2473, 0, 0.7061], ["La", "2d", 0, 0.5, 0.5], ["S", "4i", 0.1277, 0, 0.4486], ["S", "4i", 0.1587, 0, 0.0928], ["S", "4i", 0.4218, 0, 0.2548]]}}, "notes_on_the_results": {"notes": ["Through its 2 S, Ag1 shares corners with 8 Ag (Ag–S–Ag 67 to 143°) and 4 Ra. Through its 4 S, Ag2 shares edges with 3 Ra and 2 La, and corners with 8 Ag (Ag–S–Ag 67 to 150°) and 3 Ra. Through its 4 S, Ag3 shares edges with 2 Ag and 3 Ra, and corners with 10 Ag (Ag–S–Ag 72 to 150°), 2 Ra and 1 La. Through its 7 S, Ra shares faces with 2 Ra, edges with 6 Ag, 2 Ra and 3 La, and corners with 7 Ag and 2 La. Through its 6 S, La shares edges with 4 Ag, 6 Ra and 2 La, and corners with 2 Ag and 4 Ra.", "The formation energy is relative to fcc Ag, bcc Ra, double hcp La and orthorhombic S₈.", "The relaxed crystal is itself among the listed phases, one built by analogy with a form of Ba₂LaAg₅S₆.", "No moments survive from a start with parallel spins.", "The band gap is indirect, from Γ to the zone-boundary point k = (1, 0, −0.5). The least direct gap lies at Γ. Here k is in the reciprocal axes of the conventional cell."]}, "run_times": {"relaxation_and_ground_state": ["The learned potential PET-MAD, first guess at the structure, which DFT may not use (14 atoms): 11 s on 4 vCPUs (AMD EPYC).", "r²SCAN+rVV10 single point, 2 runs (14 atoms): 33 s (36 k-points, spin-polarised) and 40 s (120 k-points) on 16 vCPUs (Intel Xeon).", "r²SCAN+rVV10 single point (14 atoms, 24 k-points): 56 s on 4 vCPUs (Intel Xeon).", "r²SCAN+rVV10 relaxation (14 atoms, 36 k-points, 6 steps): 41 s on 16 vCPUs (AMD EPYC).", "r²SCAN+rVV10 single point with band energies (14 atoms, 36 k-points, bands at 62 k-points): 60 s on 16 vCPUs (Intel Xeon).", "r²SCAN+rVV10 single point with band energies (14 atoms, 36 k-points, bands at 10 k-points): 59 s on 4 vCPUs (Intel Xeon).", "r²SCAN+rVV10+SOC single point with band energies (14 atoms, 24 k-points, bands at 9 k-points): 3.2 min on 16 vCPUs (Intel Xeon).", "Together these used 1.8 vCPU-hours."]}}